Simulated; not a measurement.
{"material": "PbSn₀.₂₅Ti₀.₇₅O₃/Ba₀.₅Pb₀.₅TiO₃ on SrTiO₃(001)", "family": "junctions of perovskite oxides", "design": {"substrate": "SrTiO3", "face": "001", "first": "PbSn0.25Ti0.75O3", "second": "Ba0.5Pb0.5TiO3"}, "junction": "PbSn₀.₂₅Ti₀.₇₅O₃/Ba₀.₅Pb₀.₅TiO₃ on SrTiO₃(001)", "structure": "perovskite", "substrate": "SrTiO₃", "face": "(001)", "method": {"program": "dft", "version": "0.2.0 for most permittivities and relaxations of superlattices", "settings": "PAW at 520 eV. Each layer is relaxed in r²SCAN as a strained bulk crystal. Its band edges are those of a dielectric-dependent hybrid, which is PBE0 with its share of exact exchange set once to the inverse of the layer's electronic permittivity in r²SCAN. r²SCAN adds the shifts from a finer k-mesh and from spin–orbit coupling. The potentials at the atoms of an r²SCAN superlattice line up the two layers, whose middles are held while the interfaces relax, and the barriers are the mean of its two interfaces'."}, "check_against_measurements": {"summary": "The barrier for holes was compared with five measured junctions (Schafranek et al., 2011; Treske et al., 2015; Baniecki et al., 2017; Kim et al., 2019; Hoffmann et al., 2026), which are too few for a verdict. Two of the five are photoemission values that their authors think 0.3 and 0.4 eV too small, and two more junctions were left out since laboratories disagree. Its mean error was 0.58 eV in a value, more than the measured values' mean size of 0.34 eV, and 0.43 eV in a change between two junctions, which beats predicting no change (0.73 eV) only through one of the five. Two barriers calculated as 1.1 eV were measured as 0.16 and 0.30 eV, and one calculated as −0.54 eV as 0.15 eV. HSE06, which hadn't been chosen beforehand, did better on the same five, with 0.37 eV in a value and 0.16 eV in a change. The barrier for electrons did worse than predicting no change, with a mean error of 1.2 eV on six junctions, whose values were derived from valence offsets and gaps, or from tunnelling fits that their authors call underestimates (Kim et al., 2017 and 2019; Cho et al., 2021). Alloys and the gaps are unchecked.", "properties": {"barrier for holes": {"bar": "missed, with too few cases, an error in a change of 0.43 eV, against a bar of 0.35 and 0.73 for predicting no change, and an error in a value of 0.58 eV, against a bar of 0.17", "least_change_taken_as_resolved": "0.75 eV"}}, "failed": {"barrier for electrons": "an error in a change of 0.83 eV, against a bar of 0.13 and 0.27 for predicting no change"}}, "warnings": "An alloy is one small ordered cell, the interfaces are undoped, and the atoms don't vibrate. Whether a layer could be grown, or would relax its strain, separate or take another structure, is untested. Each bulk layer keeps a centre of inversion, so a ferroelectric is calculated unpolarised. The superlattice's free planes can polarise. In five junctions with a titanate, barring their moves in the plane changed the r²SCAN line-up by up to 0.05 eV. Relaxed in the DFT code's r²SCAN, eleven alloys' lattice constants lay from 0.1% below to 0.8% above the interpolated ones, so an alloy's strains can be out by that much. Two B cations in equal amounts are in rock-salt order, whose gap may be far from a random alloy's. The layers share an AO plane at one interface and a BO₂ plane at the other, and the barriers are the mean of the two. Those planes leave no charge even where the cations' valences differ, so any electron gas is left out.", "definitions": "The barrier for electrons is the second layer's conduction edge less the first's, and that for holes is the first's valence edge less the second's. Of the four methods, the last is the result, and the only one that the check against measurements speaks of. The substrate only sets the lattice in the plane. Strain is positive under tension, against a lattice that in an alloy is interpolated linearly between calculated ones.", "barriers_from_the_first_layer_into_the_second_eV": {"r²SCAN": {"electrons": -0.081, "holes": -0.007}, "HSE06": {"electrons": -0.092, "holes": -0.015}, "dielectric-dependent hybrid": {"electrons": -0.079, "holes": 0.014}, "that hybrid with spin–orbit coupling": {"electrons": -0.077, "holes": -0.003}}, "calculated_alignment": "between straddling and staggered, as one barrier is under 0.1 eV", "layers": [{"material": "PbSn₀.₂₅Ti₀.₇₅O₃", "is_an_ordered_model_of_an_alloy": true, "strains_along_the_cell_vectors_in_the_plane_percent": [-1.59, -1.59], "principal_strains_in_the_plane_percent": [-1.59, -1.59], "strain_along_the_growth_percent": 1.73, "mean_bonds_A": {"Sn–O": 2.045, "Ti–O": 1.967}, "mean_B_O_B_angles_degrees": {"in the plane": 166.3, "across the plane": 177.2}, "electronic_permittivity_r2scan": 6.96, "share_of_exact_exchange": 0.144, "orbitals_of_the_edges_r2scan": {"valence": {"O 2p": 0.721, "Pb 6s": 0.272}, "conduction": {"Ti 3d": 0.999}}, "gap_eV": {"r²SCAN": 1.844, "HSE06": 2.658, "dielectric-dependent hybrid": 2.567, "that hybrid with spin–orbit coupling": 2.545}, "structure_before_relaxing_A": {"symbols": ["O", "O", "O", "O", "O", "O", "O", "O", "O", "O", "O", "O", "Sn", "Ti", "Ti", "Ti", "Pb", "Pb", "Pb", "Pb"], "cell": [[5.524, 0.0, 0.0], [0.0, 5.524, 0.0], [0.0, 0.0, 8.01449]], "positions": [[1.2429, 1.5191, -0.200362], [4.0049, 1.2429, 0.200362], [1.5191, 4.2811, -0.200362], [4.2811, 4.0049, 0.200362], [0.276201, 0.0, 2.003623], [2.485799, 2.762, 2.003623], [1.2429, 1.5191, 4.207607], [4.0049, 1.2429, 3.806883], [1.5191, 4.2811, 4.207607], [4.2811, 4.0049, 3.806883], [-0.276201, 0.0, 6.010868], [3.038201, 2.762, 6.010868], [0.0, 0.0, 0.0], [2.762, 2.762, 0.0], [0.0, 0.0, 4.007245], [2.762, 2.762, 4.007245], [2.762, 0.0, 2.003623], [0.0, 2.762, 2.003623], [2.762, 0.0, 6.010868], [0.0, 2.762, 6.010868]]}, "structure_after_relaxing_A": {"symbols": ["O", "O", "O", "O", "O", "O", "O", "O", "O", "O", "O", "O", "Sn", "Ti", "Ti", "Ti", "Pb", "Pb", "Pb", "Pb"], "cell": [[5.524, 0.0, 0.0], [0.0, 5.524, 0.0], [0.002376, -0.01228, 8.075536]], "positions": [[1.173241, 1.648307, 8.051993], [3.863513, 1.17117, 0.033345], [1.662863, 4.34055, 8.042191], [4.353134, 3.863413, 0.023543], [0.051398, -0.014457, 2.069927], [2.716664, 2.770537, 2.031168], [1.467087, 1.291171, 4.059481], [4.227836, 1.459694, 4.004623], [1.29854, 4.052026, 4.070913], [4.059289, 4.220549, 4.016055], [5.474978, 0.002177, 6.005609], [2.809712, 2.741183, 6.044368], [0.0, -0.0, 0.0], [2.762, 2.762, 0.0], [0.001188, -0.00614, 4.037768], [2.763188, 2.75586, 4.037768], [2.754534, -0.010751, 2.071488], [0.013928, 2.759021, 2.070846], [2.771842, -0.001529, 6.004048], [-0.011552, 2.752699, 6.00469]]}}, {"material": "Ba₀.₅Pb₀.₅TiO₃", "is_an_ordered_model_of_an_alloy": true, "strains_along_the_cell_vectors_in_the_plane_percent": [-1.46, -1.46], "principal_strains_in_the_plane_percent": [-1.46, -1.46], "strain_along_the_growth_percent": 1.21, "mean_bonds_A": {"Ti–O": 1.971}, "mean_B_O_B_angles_degrees": {"in the plane": 179.4, "across the plane": 180.0}, "electronic_permittivity_r2scan": 6.72, "share_of_exact_exchange": 0.149, "orbitals_of_the_edges_r2scan": {"valence": {"O 2p": 0.739, "Pb 6s": 0.26}, "conduction": {"Ti 3d": 0.998}}, "gap_eV": {"r²SCAN": 1.756, "HSE06": 2.552, "dielectric-dependent hybrid": 2.501, "that hybrid with spin–orbit coupling": 2.465}, "structure_before_relaxing_A": {"symbols": ["O", "O", "O", "O", "O", "O", "O", "O", "O", "O", "O", "O", "Ti", "Ti", "Ti", "Ti", "Ba", "Pb", "Ba", "Pb"], "cell": [[5.524, 0.0, 0.0], [0.0, 5.524, 0.0], [0.0, 0.0, 7.999412]], "positions": [[1.2429, 1.5191, -0.199962], [4.0049, 1.2429, 0.199962], [1.5191, 4.2811, -0.199962], [4.2811, 4.0049, 0.199962], [0.276232, 0.0, 1.999853], [2.485768, 2.762, 1.999853], [1.2429, 1.5191, 4.199668], [4.0049, 1.2429, 3.799744], [1.5191, 4.2811, 4.199668], [4.2811, 4.0049, 3.799744], [-0.276232, 0.0, 5.999559], [3.038232, 2.762, 5.999559], [0.0, 0.0, 0.0], [2.762, 2.762, 0.0], [0.0, 0.0, 3.999706], [2.762, 2.762, 3.999706], [2.762, 0.0, 1.999853], [0.0, 2.762, 1.999853], [2.762, 0.0, 5.999559], [0.0, 2.762, 5.999559]]}, "structure_after_relaxing_A": {"symbols": ["O", "O", "O", "O", "O", "O", "O", "O", "O", "O", "O", "O", "Ti", "Ti", "Ti", "Ti", "Ba", "Pb", "Ba", "Pb"], "cell": [[5.524, 0.0, 0.0], [0.0, 5.524, 0.0], [0.0, 0.0, 8.024767]], "positions": [[1.37416, 1.387846, 8.024655], [4.149729, 1.387726, 0.000211], [1.374271, 4.136274, 8.024557], [4.14984, 4.136154, 0.000113], [0.000248, -8.2e-05, 2.006192], [2.761633, 2.762015, 2.006192], [1.37416, 1.387846, 4.012496], [4.149729, 1.387726, 4.012173], [1.374271, 4.136274, 4.012594], [4.14984, 4.136154, 4.012271], [5.523752, 8.2e-05, 6.018575], [2.762367, 2.761985, 6.018575], [-0.0, 0.0, 0.0], [2.762, 2.762, 0.0], [-0.0, 0.0, 4.012384], [2.762, 2.762, 4.012384], [2.762056, -6e-06, 2.006192], [0.000102, 2.761954, 2.006192], [2.761944, 6e-06, 6.018575], [-0.000102, 2.762046, 6.018575]]}}], "superlattice": {"thicknesses_A": {"Ba₀.₅Pb₀.₅TiO₃": 22.1, "PbSn₀.₂₅Ti₀.₇₅O₃": 26.2}, "atoms_held": [1, 3, 6, 8, 11, 14, 17, 20, 23, 26, 29, 31, 34, 36, 39, 42, 45, 48, 51, 53, 56, 59, 63, 66, 70, 73, 76, 79, 82, 85, 89, 92, 95, 98, 102, 105, 108, 111, 115, 118], "structure_before_relaxing_A": {"symbols": ["O", "O", "O", "O", "O", "O", "O", "O", "O", "O", "O", "O", "O", "O", "O", "O", "O", "O", "O", "O", "O", "O", "O", "O", "O", "O", "O", "O", "O", "O", "O", "O", "O", "Ti", "Ti", "Ti", "Ti", "Ti", "Ti", "Ti", "Ti", "Ti", "Ti", "Ti", "Ba", "Ba", "Ba", "Pb", "Pb", "Pb", "Ba", "Ba", "Pb", "Pb", "Pb", "O", "O", "O", "O", "O", "O", "O", "O", "O", "O", "O", "O", "O", "O", "O", "O", "O", "O", "O", "O", "O", "O", "O", "O", "O", "O", "O", "O", "O", "O", "O", "O", "O", "O", "O", "O", "O", "O", "O", "Sn", "Sn", "Sn", "Ti", "Ti", "Ti", "Ti", "Ti", "Ti", "Ti", "Ti", "Ti", "Ti", "Pb", "Pb", "Pb", "Pb", "Pb", "Pb", "Pb", "Pb", "Pb", "Pb", "Pb", "Pb", "Pb"], "cell": [[5.524, 0.0, 0.0], [0.0, 5.524, 0.0], [0.007722, -0.03991, 48.313601]], "positions": [[1.381882, 1.347936, 48.313489], [1.37416, 1.387846, 8.024655], [1.37416, 1.387846, 16.049422], [4.149729, 1.387726, 8.024978], [4.149729, 1.387726, 16.049745], [1.381993, 4.096364, 48.313391], [1.374271, 4.136274, 8.024557], [1.374271, 4.136274, 16.049324], [4.14984, 4.136154, 8.02488], [4.14984, 4.136154, 16.049647], [5.524248, -8.2e-05, 2.006192], [5.524248, -8.2e-05, 10.030959], [5.524248, -8.2e-05, 18.055726], [2.761633, 2.762015, 2.006192], [2.761633, 2.762015, 10.030959], [2.761633, 2.762015, 18.055726], [1.37416, 1.387846, 4.012496], [1.37416, 1.387846, 12.037263], [1.37416, 1.387846, 20.06203], [4.149729, 1.387726, 4.012173], [4.149729, 1.387726, 12.03694], [4.149729, 1.387726, 20.061707], [1.374271, 4.136274, 4.012594], [1.374271, 4.136274, 12.037361], [1.374271, 4.136274, 20.062128], [4.14984, 4.136154, 4.012271], [4.14984, 4.136154, 12.037038], [4.14984, 4.136154, 20.061805], [5.523752, 8.2e-05, 6.018575], [5.523752, 8.2e-05, 14.043342], [2.762367, 2.761985, 6.018575], [2.762367, 2.761985, 14.043342], [2.762367, 2.761985, 22.068109], [0.0, 0.0, -0.0], [5.524, 0.0, 8.024767], [5.524, 0.0, 16.049534], [2.762, 2.762, 8.024767], [2.762, 2.762, 16.049534], [5.524, 0.0, 4.012384], [5.524, 0.0, 12.037151], [5.524, 0.0, 20.061918], [2.762, 2.762, 4.012384], [2.762, 2.762, 12.037151], [2.762, 2.762, 20.061918], [2.762056, -6e-06, 2.006192], [2.762056, -6e-06, 10.030959], [2.762056, -6e-06, 18.055726], [5.524102, 2.761954, 2.006192], [5.524102, 2.761954, 10.030959], [5.524102, 2.761954, 18.055726], [2.761944, 6e-06, 6.018575], [2.761944, 6e-06, 14.043342], [5.523898, 2.762046, 6.018575], [5.523898, 2.762046, 14.043342], [5.523898, 2.762046, 22.068109], [1.171459, 1.657517, 24.06345], [1.173835, 1.645237, 32.138986], [1.176211, 1.632957, 40.214522], [3.864107, 1.1681, 24.120338], [3.866483, 1.15582, 32.195874], [3.868859, 1.14354, 40.27141], [3.863513, 1.17117, 0.033345], [1.661081, 4.34976, 24.053648], [1.663457, 4.33748, 32.129184], [1.665833, 4.3252, 40.20472], [4.353728, 3.860343, 24.110536], [4.356104, 3.848063, 32.186072], [4.35848, 3.835783, 40.261608], [4.353134, 3.863413, 0.023543], [0.051992, -0.017527, 26.15692], [0.054368, 5.494193, 34.232456], [0.056744, 5.481913, 42.307992], [2.717258, 2.767467, 26.118161], [2.719634, 2.755187, 34.193697], [2.72201, 2.742907, 42.269233], [1.467681, 1.288101, 28.146474], [1.470057, 1.275821, 36.22201], [1.472433, 1.263541, 44.297546], [4.22843, 1.456624, 28.091616], [4.230806, 1.444344, 36.167152], [4.233182, 1.432064, 44.242688], [1.299134, 4.048956, 28.157906], [1.30151, 4.036676, 36.233442], [1.303886, 4.024396, 44.308978], [4.059883, 4.217479, 28.103048], [4.062259, 4.205199, 36.178584], [4.064635, 4.192919, 44.25412], [5.473196, 0.011387, 22.017066], [5.475572, -0.000893, 30.092602], [5.477948, -0.013173, 38.168138], [5.480324, -0.025453, 46.243674], [2.810306, 2.738113, 30.131361], [2.812682, 2.725833, 38.206897], [2.815058, 2.713553, 46.282433], [5.524594, -0.00307, 24.086993], [5.52697, -0.01535, 32.162529], [5.529346, -0.02763, 40.238065], [2.762594, 2.75893, 24.086993], [2.76497, 2.74665, 32.162529], [2.767346, 2.73437, 40.238065], [2.762, 2.762, 0.0], [5.525782, -0.00921, 28.124761], [5.528158, -0.02149, 36.200297], [5.530534, -0.03377, 44.275833], [2.763782, 2.75279, 28.124761], [2.766158, 2.74051, 36.200297], [2.768534, 2.72823, 44.275833], [2.755128, -0.013821, 26.158481], [2.757504, -0.026101, 34.234017], [2.75988, 5.485619, 42.309553], [0.014522, 2.755951, 26.157839], [0.016898, 2.743671, 34.233375], [0.019274, 2.731391, 42.308911], [2.77006, 0.007681, 22.015505], [2.772436, -0.004599, 30.091041], [2.774812, -0.016879, 38.166577], [2.777188, -0.029159, 46.242113], [5.513042, 2.749629, 30.091683], [5.515418, 2.737349, 38.167219], [5.517794, 2.725069, 46.242755]]}, "structure_after_relaxing_A": {"symbols": ["O", "O", "O", "O", "O", "O", "O", "O", "O", "O", "O", "O", "O", "O", "O", "O", "O", "O", "O", "O", "O", "O", "O", "O", "O", "O", "O", "O", "O", "O", "O", "O", "O", "Ti", "Ti", "Ti", "Ti", "Ti", "Ti", "Ti", "Ti", "Ti", "Ti", "Ti", "Ba", "Ba", "Ba", "Pb", "Pb", "Pb", "Ba", "Ba", "Pb", "Pb", "Pb", "O", "O", "O", "O", "O", "O", "O", "O", "O", "O", "O", "O", "O", "O", "O", "O", "O", "O", "O", "O", "O", "O", "O", "O", "O", "O", "O", "O", "O", "O", "O", "O", "O", "O", "O", "O", "O", "O", "O", "Sn", "Sn", "Sn", "Ti", "Ti", "Ti", "Ti", "Ti", "Ti", "Ti", "Ti", "Ti", "Ti", "Pb", "Pb", "Pb", "Pb", "Pb", "Pb", "Pb", "Pb", "Pb", "Pb", "Pb", "Pb", "Pb"], "cell": [[5.524, 0.0, 0.0], [0.0, 5.524, 0.0], [0.007722, -0.03991, 48.313601]], "positions": [[1.396702, 1.272568, 48.273929], [1.37416, 1.387846, 8.024655], [1.327837, 1.388622, 16.04419], [4.149729, 1.387726, 8.024978], [4.10657, 1.377995, 16.04815], [1.360227, 4.025451, 48.285999], [1.374271, 4.136274, 8.024557], [1.327447, 4.131719, 16.042427], [4.14984, 4.136154, 8.02488], [4.107298, 4.142237, 16.046582], [5.523055, -0.095725, 1.979414], [5.524248, -8.2e-05, 10.030959], [5.523986, -0.010103, 18.056207], [2.745047, 2.756161, 1.997929], [2.761633, 2.762015, 10.030959], [2.66093, 2.761629, 18.041318], [1.376274, 1.33255, 4.004374], [1.37416, 1.387846, 12.037263], [1.320448, 1.383281, 20.059269], [4.137102, 1.337155, 4.003017], [4.149729, 1.387726, 12.03694], [4.086642, 1.370184, 20.052296], [1.357281, 4.082222, 3.997899], [1.374271, 4.136274, 12.037361], [1.310136, 4.114108, 20.060636], [4.144883, 4.091406, 3.998042], [4.14984, 4.136154, 12.037038], [4.079868, 4.151234, 20.054457], [5.524029, -0.062376, 6.00851], [5.523752, 8.2e-05, 14.043342], [2.750298, 2.763896, 6.020386], [2.762367, 2.761985, 14.043342], [2.706521, 2.718494, 22.060337], [-0.001515, 0.107328, -0.016251], [5.524, 0.0, 8.024767], [5.574182, 0.000465, 16.036816], [2.762, 2.762, 8.024767], [2.839381, 2.762251, 16.05584], [5.526441, 0.092741, 4.015689], [5.524, -0.0, 12.037151], [5.594057, -0.000823, 20.029469], [2.769698, 2.818903, 3.981991], [2.762, 2.762, 12.037151], [2.864983, 2.770492, 20.096244], [2.762828, 0.034099, 1.97981], [2.762056, -6e-06, 10.030959], [2.794046, 0.002654, 18.055423], [5.544386, 2.938926, 2.008994], [5.524102, 2.761954, 10.030959], [5.695237, 2.769163, 18.0322], [2.763807, 0.018778, 6.016297], [2.761944, 6e-06, 14.043342], [5.540817, 2.860653, 6.022023], [5.523898, 2.762046, 14.043342], [5.695511, 2.756978, 22.004384], [1.162499, 1.645047, 24.094519], [1.173835, 1.645237, 32.138986], [1.198423, 1.608873, 40.222404], [3.845076, 1.149203, 24.106351], [3.866483, 1.15582, 32.195874], [3.862802, 1.129411, 40.255655], [4.123141, 1.315005, -0.037172], [1.612202, 4.296192, 24.090384], [1.663457, 4.33748, 32.129184], [1.650049, 4.29784, 40.208648], [4.309655, 3.881383, 24.10672], [4.356104, 3.848063, 32.186072], [4.36446, 3.821121, 40.245541], [4.152921, 4.07217, -0.024385], [-0.079738, -0.006332, 26.161186], [0.054368, 5.494193, 34.232456], [-0.001087, 5.384658, 42.320085], [2.688641, 2.721974, 26.120838], [2.719634, 2.755187, 34.193697], [2.768777, 2.665938, 42.285119], [1.33384, 1.362449, 28.136969], [1.470057, 1.275821, 36.22201], [1.4144, 1.256179, 44.300645], [4.089301, 1.369345, 28.117788], [4.230806, 1.444344, 36.167152], [4.126743, 1.26998, 44.289352], [1.294881, 4.091104, 28.141032], [1.30151, 4.036676, 36.233442], [1.348046, 4.016849, 44.312434], [4.05682, 4.16383, 28.127603], [4.062259, 4.205199, 36.178584], [4.155139, 4.034838, 44.298651], [5.417132, 0.005291, 22.024397], [5.422802, -0.003138, 30.095974], [5.477948, -0.013173, 38.168138], [5.519404, -0.128177, 46.288123], [2.724637, 2.721436, 30.136003], [2.812682, 2.725833, 38.206897], [2.764501, 2.628526, 46.296598], [5.538282, -0.002675, 24.08491], [5.52697, -0.01535, 32.162529], [5.526662, -0.020964, 40.249625], [2.796522, 2.782958, 24.118659], [2.76497, 2.74665, 32.162529], [2.756845, 2.75114, 40.217022], [2.763929, 2.844882, -0.050841], [5.607675, -0.002982, 28.123397], [5.528158, -0.02149, 36.200297], [5.532074, 0.058903, 44.325712], [2.857274, 2.775738, 28.141127], [2.766158, 2.74051, 36.200297], [2.758849, 2.830369, 44.261872], [2.88727, 0.057331, 26.159118], [2.757504, -0.026101, 34.234017], [2.782609, 5.661582, 42.320625], [0.168955, 2.75825, 26.146666], [0.016898, 2.743671, 34.233375], [-0.026672, 2.869197, 42.332112], [2.887363, 0.056765, 22.033093], [2.870743, 0.035675, 30.094767], [2.774812, -0.016879, 38.166577], [2.774737, 0.173528, 46.278347], [5.654697, 2.759142, 30.094734], [5.515418, 2.737349, 38.167219], [5.535001, 2.92874, 46.318961]]}}, "run_times": ["r²SCAN relaxation of a strained layer in the DFT code, 4 runs (20 atoms): 26 to 77 s each on 16 vCPUs (AMD EPYC).", "r²SCAN bands and permittivity of a strained layer in the DFT code, 2 runs (20 atoms): 89 to 102 s each on 16 vCPUs (AMD EPYC).", "r²SCAN, HSE06, dielectric-dependent hybrid and spin–orbit levels of a strained layer in the DFT code, 2 runs (20 atoms): 130 to 189 s each on 16 vCPUs (AMD EPYC).", "r²SCAN relaxation of the superlattice (120 atoms): 611 s on 16 vCPUs (Intel Xeon)."]}